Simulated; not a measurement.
{"formula": "Ba3V4O13", "space_group": "C2/c", "property": "relaxed structure and ground state", "method": {"name": "BLYP", "program": "dft", "in_general": "The crystal is relaxed with density functional theory in a plane-wave PAW code, using BLYP, a GGA functional, with spin. DFT starts from a learned potential's guess (PET-MAD or PET-OMat) where that lies near the starting structure, and from the starting structure too where the guess goes far. A few collinear magnetic orders are tried wherever a moment survives, and the relaxation keeps the starting symmetry unless such an order lowers it. All this is at 0 K, for perfectly ordered crystals, without zero-point energy, spin–orbit coupling, a Hubbard U or long-range dispersion forces."}, "structure": {"cell": {"a": 15.976, "b": 9.276, "c": 10.518, "beta": 109.2}, "sites": [["Ba", "4e", 0, 0.0981, 0.25], ["Ba", "8f", 0.2011, 0.1892, 0.6869], ["V", "8f", 0.0864, 0.1964, -0.0114], ["V", "8f", 0.1087, 0.4726, 0.3554], ["O", "4e", 0, 0.4095, 0.25], ["O", "8f", 0.0222, 0.158, 0.5408], ["O", "8f", 0.0995, 0.3907, -0.0331], ["O", "8f", 0.1238, 0.1016, 0.8785], ["O", "8f", 0.1428, 0.1515, 0.1517], ["O", "8f", 0.1634, 0.3275, 0.4372], ["O", "8f", 0.1663, 0.4661, 0.76]], "relaxed_in": "BLYP", "starting_structure": "a measured one from the Crystallography Open Database", "before_relaxation": {"space_group": "C2/c", "cell": {"a": 16.1, "b": 8.947, "c": 10.173, "beta": 114.39}, "sites": [["Ba", "4e", 0, 0.1186, 0.25], ["Ba", "8f", 0.2056, 0.1639, 0.6982], ["V", "8f", 0.092, 0.1864, 0.0027], ["V", "8f", 0.1147, 0.4885, 0.3688], ["O", "4e", 0, 0.437, 0.25], ["O", "8f", 0.0202, 0.1669, 0.5463], ["O", "8f", 0.1273, 0.3801, 0.0062], ["O", "8f", 0.1277, 0.0811, 0.9004], ["O", "8f", 0.1455, 0.1336, 0.1771], ["O", "8f", 0.1645, 0.3283, 0.4408], ["O", "8f", 0.1674, 0.4442, 0.7731]]}}, "values": {"volume_Å3_per_atom": 18.4, "density_g_per_cm3": 3.72, "formation_energy_eV_per_atom": -2.923, "band_gap_eV": 2.85, "least_direct_gap_eV": 2.89, "magnetic_order": "none"}, "measured": ["The calculation began from the structure of COD 1529972 (Gatehouse et al., Journal of Solid State Chemistry 71, 390, 1987)."], "notes_on_the_results": {"notes": ["Relaxed Ba₃V₄O₁₃: space group C2/c, 40 atoms in the primitive cell, 18.40 Å³ per atom, 3.72 g/cm³", "Neighbours: Ba1 has 11 O at 2.72 to 3.44 Å. Ba2 has 8 O (7 at 2.78 to 2.92 and 1 at 3.28 Å). V1 and V2 have 4 O at 1.67 to 1.84 Å [VO₄ tetrahedron]. O1 has 2 V at 1.82 Å (143° apart) and 1 Ba at 2.89 Å. O2 has 1 V at 1.70 Å and 3 Ba (1 at 2.78, 1 at 3.01 and 1 at 3.34 Å). O3 has 2 V at 1.77 and 1.84 Å (146° apart). O4 and O7 have 1 V at 1.67 to 1.71 Å and 2 Ba at 2.72 to 2.88 Å. O5 and O6 have 1 V at 1.68 to 1.71 Å and 3 Ba (2 at 2.80 to 2.92 and 1 at 3.28 to 3.44 Å). The shortest V–V distance is 3.44 Å and Ba–V 3.55 Å.", "DFT ends in this structure both from the starting structure and from a learned potential's guess.", "Formation energy: −2.923 eV per atom, from bcc Ba (space group Im-3m), bcc V (space group Im-3m) and O₂ molecules.", "Magnetism: no moments survive from a start with parallel spins.", "Band gap (BLYP): 2.85 eV, indirect, from the zone-boundary point k = (0, 0, 0.5) to the zone-boundary point k = (1, 0, 0). The least direct gap is 2.89 eV, at a point near k = (0.78, 0.06, −0.39). Here k is in the reciprocal axes of the conventional cell."]}, "run_times": {"this_calculation": ["The learned potential PET-OMat, first guess at the structure, which DFT may not use (40 atoms): 14 s on 4 vCPUs (AMD EPYC).", "BLYP single point, 3 runs (40 atoms): from 8 s (18 k-points, spin-polarised) to 11 s (16 k-points, spin-polarised) on 16 vCPUs, summing to 28 s.", "BLYP relaxation, 3 runs (40 atoms): from 10 s (12 k-points, 2 steps) to 24 s (18 k-points, 10 steps) on 16 vCPUs, summing to 45 s.", "BLYP single point with band energies, 2 runs (40 atoms, 18 k-points): 15 s (bands at 45 k-points) and 33 s (bands at 29 k-points) on 16 vCPUs (AMD EPYC).", "Together these used 33 vCPU-minutes."]}}